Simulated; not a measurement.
{"formula": "Fe3NiRh12", "space_group": "P4/mmm", "property": "orbital make-up of the electronic states", "method": {"name": "r²SCAN, with Löwdin's projections of the states", "program": "our DFT code", "known_error": "In our tests on 61 crystals, our DFT code and VASP agreed within 0.05 eV on a centre and 1 point on a share nine times in ten, but another choice of orbitals often changes a share by 10 to 60% of itself, and typically moves a centre by 0.1 eV, or by 0.3 for an early metal's d and 0.7 for a metal's p."}, "notes": ["Our DFT code projects the states on free atoms' orbitals, made orthogonal by Löwdin's method, and our own script averages over energy, so counts and shares are approximate.", "A shell's centre is the mean energy of the middle 80% of its filled states, over all its element's atoms, and its marks are the means around their 10% and 90% points. Its count includes its share of the bonds, so a formally empty shell has one too.", "Energies are from the Fermi level, and states are counted down to −12 eV. A shell may have gaps between its marks, so its centre is a mean and needn't be a level. Weight in a distant band can pull a mark far out, and the centre too.", "Densities of states are of both spins, and are converged to about 5%, except beside narrow peaks and in dips. Those at the Fermi level are averaged over about 0.1 eV, so beside a steep edge they take in its tail.", "The rest of the states lies in shells that aren't named, such as most elements' outer s, or in no orbital, as between the atoms. Most metals' empty p shells aren't projected on, so their neighbours' counts and shares take in part of that weight.", "The remaining notes are on the crystal's structure and ground state.", "r²SCAN puts the magnetic metals Cr, Fe and Co too low in energy beside many of their compounds, so one that has been made can seem unstable, most of all where that element is among its competing phases.", "r²SCAN can give a metal moments that are too large, or that the real one lacks, and can choose the wrong order."], "caution": "The crystal's structure or ground state is in some doubt; see the notes after the results.", "values": {"filled_shells": {"Fe 3d": {"electrons_per_atom": 6.4, "centre_eV": -3.66, "lower_mark_eV": -5.5, "upper_mark_eV": -1.1}, "Ni 3d": {"electrons_per_atom": 8.7, "centre_eV": -2.22, "lower_mark_eV": -4.3, "upper_mark_eV": -0.6}, "Rh 4d": {"electrons_per_atom": 8.2, "centre_eV": -2.91, "lower_mark_eV": -5.3, "upper_mark_eV": -0.6}}, "states_at_the_fermi_level_per_eV_per_atom": 0.92, "mean_states_per_eV_per_atom_in_ranges_from_the_fermi_level": {"−1.5 to 0 eV": 1.41, "−0.3 to 0 eV": 1.03, "0 to 0.3 eV": 0.92, "0 to 1.5 eV": 1.06}, "shares_at_the_fermi_level_percent": {"Rh 4d": 73, "Fe 3d": 10, "Ni 3d": 7, "the rest": 10}, "states_at_the_fermi_level_per_eV_per_atom_of_its_element": {"Fe 3d": 0.5, "Ni 3d": 1.06, "Rh 4d": 0.89}}, "structure": {"cell": {"a": 3.773, "c": 15.048}, "sites": [["Fe", "1a", 0, 0, 0], ["Fe", "2g", 0, 0, 0.2505], ["Ni", "1b", 0, 0, 0.5], ["Rh", "1c", 0.5, 0.5, 0], ["Rh", "1d", 0.5, 0.5, 0.5], ["Rh", "2h", 0.5, 0.5, 0.2505], ["Rh", "4i", 0, 0.5, 0.1254], ["Rh", "4i", 0, 0.5, 0.3766]], "relaxed_in": "r²SCAN", "starting_structure": "a calculated one from the Alexandria database"}, "ground_state": {"method": "r²SCAN", "program": "our DFT code", "energy_above_hull_meV_per_atom": 27, "magnetic_order": "ferrimagnetic", "kind_of_order_is_decided_in_this_method": false}, "notes_on_the_results": {"notes": ["Within 1.5 eV of the Fermi level the density of states, per eV and atom and averaged over about 0.1 eV, is highest (1.72) at −0.75 eV. Within 1.5 eV of the Fermi level it is lowest (0.89) at +0.05 eV.", "The remaining notes are on the crystal's structure and ground state.", "The magnetic order is undecided, since the lowest states are too close to rank with confidence."]}, "run_times": {"this_property": ["Our DFT code, r²SCAN single point with density of states (16 atoms, 300 k-points, 1,445-point k-mesh for the density of states, spin-polarised): 1.8 min on 16 vCPUs (Intel Xeon)."]}}